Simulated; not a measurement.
{"material": "PdIn on α-Ga₂O₃(0001)", "family": "contacts to zinc oxide and gallium oxide", "design": {"semiconductor": "alpha-Ga2O3", "face": "(0001)", "contact": "PdIn"}, "name": "PdIn on α-Ga₂O₃(0001)", "semiconductor": "alpha-Ga2O3", "semiconductor_face": "(0001)", "contact": "PdIn", "contact_structure": "CsCl type", "contact_space_group": "Pm-3m", "spin": "none, so any magnetic order is left out", "terminating_element": null, "segregated_element": null, "method": "Periodic cells of alternating semiconductor and contact, each with two interfaces and its own orientation of the contact, which takes the strain. The learned potential PET-MAD chose each cell's endings and arrangement. Our DFT code then relaxed all but the semiconductor's middle in r²SCAN (PAW, 480 eV). A barrier joins r²SCAN's Fermi level to the bulk's HSE06 band edges through the electrostatic potential in that middle, with spin–orbit coupling in the valence edge. It and the interface energy are means of the cell's two interfaces. The interface energy is against the bulk semiconductor and the strained contact, whose strain energy is the learned potential's, at the chemical potentials given, which are in the middle of any range that is left free, and against the pure element for any added atoms. That with no reservoir has each cell at the potentials that favour it least, of those that the two crystals allow. A relaxation has settled once its forces are under 0.12 eV/Å and the next step promises under 0.03 eV, or once they are under 0.35 eV/Å and two steps have gained under 0.03 eV.", "check_against_measurements": {"summary": "This method failed its comparison with measurements on such contacts. Against published electron barriers of 28 contacts on ZnO and β-Ga₂O₃, it was 0.57 eV off (root mean square), and 0.28 eV too low on average. The difference between two contacts was 0.75 eV off, which is worse than the 0.25 eV of predicting none, as it makes barriers vary with the metal far more than measured ones do. Compounds and interface energies are unchecked. That comparison came before the search was made to favour stoichiometric faces, and a rerun of most of its cases was still worse than predicting none. The calculated gaps of ZnO and β-Ga₂O₃ are only 2.50 and 4.19 eV, against a measured 3.35 (as quoted in Allen's thesis, University of Canterbury, 2008) and 4.88 (as quoted by Mock et al., Physical Review B 96, 245205, 2017), so hole barriers are probably too low. So these values are this method's, and aren't known to be a real contact's.", "properties": {}}, "notes": ["with one cell, the barrier is that of the arrangement found, and another search could give a different one", "every interface is clean and at 0 K; the search lets the outer 3 to 4 Å of each crystal mix, which for a reactive metal can take up most or all of the contact, as that may be only 11 Å thick", "the search is short and can miss the lowest arrangement, and the barriers have no image lowering or band bending", "the k-mesh is shifted to leave out the zone's centre, so states at a band's very edge aren't sampled; a negative barrier means that the Fermi level lies in the band, and its size is rough", "VASP supplied the band edges' small steps from the k-mesh to the true extrema, and the spin–orbit shift", "in choosing the cells, any more or less O than a stoichiometric face has was priced at whichever end of the semiconductor's range of chemical potentials favours it least"], "electron_barrier_eV": 1.33, "hole_barrier_eV": 3.29, "hse06_band_gap_eV": 4.62, "interface_energy_J_per_m2": 0.99, "interface_energy_with_no_reservoir_J_per_m2": 0.99, "values_are": "means over the cells", "cells_without_a_result": 0, "barrier_standard_error_eV": 0.27, "barrier_standard_error_is": "from the 0.27 eV by which such a contact's cells usually scatter", "chemical_potentials_against_the_elements_eV": {"Ga": -2.59, "O": -1.72, "Pd": -0.57, "In": -0.57}, "cells": [{"contact_face": "(111)", "contact_strains_percent": [-6.6, -6.6], "area_angstrom2": 64.5, "formula": "Ga54In24O81Pd24", "electron_barrier_eV": 1.33, "hole_barrier_eV": 3.29, "interface_energy_J_per_m2": 0.99, "k_mesh": [4, 4, 1], "largest_force_eV_per_angstrom": 0.085, "relaxation_settled": true, "thickest_mixed_layer_angstrom": 0.0, "contact_atoms": 48, "contact_atoms_over_3.6_angstrom_from_the_semiconductors": 33, "structure_from_the_learned_potential": {"lattice_angstrom": [[0.0, 8.633, 0.0], [-7.476, -4.317, 0.0], [-1.288, 1.024, 34.676]], "species": ["In", "In", "In", "In", "Pd", "Pd", "Pd", "Pd", "Pd", "Pd", "In", "Pd", "Pd", "In", "In", "In", "Ga", "Ga", "Ga", "O", "O", "O", "O", "O", "O", "O", "O", "O", "Ga", "Ga", "Ga", "Ga", "Ga", "Ga", "O", "O", "O", "O", "O", "O", "O", "O", "O", "Ga", "Ga", "Ga", "Ga", "Ga", "Ga", "O", "O", "O", "O", "O", "O", "O", "O", "O", "Ga", "Ga", "Ga", "Ga", "Ga", "Ga", "O", "O", "O", "O", "O", "O", "O", "O", "O", "Ga", "Ga", "Ga", "Ga", "Ga", "Ga", "O", "O", "O", "O", "O", "O", "O", "O", "O", "Ga", "Ga", "Ga", "Ga", "Ga", "Ga", "O", "O", "O", "O", "O", "O", "O", "O", "O", "Ga", "Ga", "Ga", "Ga", "Ga", "Ga", "O", "O", "O", "O", "O", "O", "O", "O", "O", "Ga", "Ga", "Ga", "Ga", "Ga", "Ga", "O", "O", "O", "O", "O", "O", "O", "O", "O", "Ga", "Ga", "Ga", "Ga", "Ga", "Ga", "O", "O", "O", "O", "O", "O", "O", "O", "O", "Ga", "Ga", "Ga", "In", "In", "In", "In", "Pd", "Pd", "Pd", "Pd", "In", "In", "In", "In", "Pd", "Pd", "Pd", "Pd", "In", "In", "In", "In", "Pd", "Pd", "Pd", "Pd", "In", "In", "In", "In", "Pd", "Pd", "Pd", "Pd"], "cartesian_positions_angstrom": [[-0.188, 3.242, -14.576], [-3.518, 5.602, -14.404], [-3.603, 0.561, -14.14], [-0.298, 7.507, -13.975], [-6.178, 0.944, -13.785], [-6.134, -3.203, -13.607], [-2.715, 2.909, -13.343], [-1.32, 5.233, -12.852], [-2.671, -1.126, -12.075], [-5.213, 2.915, -12.07], [-5.298, -1.064, -11.934], [-0.376, 2.721, -11.928], [-0.152, 8.556, -11.535], [-3.571, 4.897, -11.373], [-2.517, 1.424, -10.847], [-7.351, 1.482, -10.73], [-2.514, -1.407, -9.621], [-5.006, 2.973, -9.632], [-7.41, -1.512, -9.565], [-3.364, 5.621, -9.169], [-3.211, 2.788, -9.068], [-3.293, 0.16, -9.006], [-5.926, 1.437, -9.0], [-0.758, 7.085, -8.994], [-5.666, -1.486, -8.991], [-0.732, 4.426, -8.998], [-0.96, 1.384, -8.939], [-5.827, 4.445, -8.918], [-2.452, 4.298, -8.11], [-4.98, 0.014, -8.084], [-0.006, 8.61, -8.051], [-5.003, -2.883, -7.725], [-2.482, 1.436, -7.613], [-7.468, 1.423, -7.588], [-4.2, -1.349, -6.796], [-4.0, 4.325, -6.795], [-4.213, 1.329, -6.756], [-1.727, 5.629, -6.762], [-1.724, 2.994, -6.755], [-1.531, -0.008, -6.733], [-6.492, 0.006, -6.724], [-6.729, 2.972, -6.715], [-6.707, -2.996, -6.724], [0.013, 2.867, -5.889], [-2.506, -1.449, -5.898], [-4.975, 2.898, -5.906], [-4.988, 0.007, -5.286], [-7.476, -4.318, -5.278], [-2.491, 4.318, -5.305], [-3.254, -0.128, -4.499], [-0.758, 1.568, -4.487], [-3.467, 2.879, -4.506], [-5.732, 4.188, -4.496], [-3.25, 5.882, -4.501], [-5.957, -1.438, -4.49], [-0.754, 4.188, -4.501], [-5.737, 1.574, -4.489], [-0.985, 7.19, -4.49], [-2.492, 1.439, -3.657], [-4.984, -2.878, -3.657], [0.0, 5.755, -3.657], [0.0, 2.878, -3.064], [-2.492, -1.439, -3.064], [-4.984, 2.878, -3.064], [-6.72, 0.128, -2.24], [-1.736, 2.75, -2.24], [-6.498, -2.878, -2.24], [-1.736, 0.128, -2.24], [-4.228, -1.567, -2.24], [-1.513, 5.755, -2.24], [-4.228, 4.445, -2.24], [-6.72, 2.75, -2.24], [-4.005, 1.439, -2.24], [-4.984, 0.0, -1.417], [-7.476, -4.316, -1.417], [-2.492, 4.316, -1.417], [-2.492, 1.439, -0.823], [-4.984, 5.755, -0.823], [-7.476, 1.439, -0.823], [-0.757, 1.311, 0.0], [-5.741, -1.311, 0.0], [-0.979, 4.316, 0.0], [-3.249, 5.627, 0.0], [-0.757, 7.322, 0.0], [-3.471, 0.0, 0.0], [-5.741, 1.311, 0.0], [-3.249, 3.006, 0.0], [-5.963, 4.316, 0.0], [0.0, 2.878, 0.823], [-2.492, -1.439, 0.823], [-4.984, 2.878, 0.823], [-4.984, 0.0, 1.417], [-7.476, -4.316, 1.417], [-2.492, 4.316, 1.417], [-4.228, 1.567, 2.24], [-6.72, -0.128, 2.24], [-4.005, -1.439, 2.24], [-6.72, -2.75, 2.24], [-1.736, -0.128, 2.24], [-6.498, 2.878, 2.24], [-1.736, 5.884, 2.24], [-4.228, 4.188, 2.24], [-1.513, 2.878, 2.24], [-2.492, 1.439, 3.064], [-4.984, -2.878, 3.064], [0.0, 5.755, 3.064], [0.0, 2.878, 3.657], [-2.492, -1.439, 3.657], [-4.984, 2.878, 3.657], [-5.749, -1.572, 4.502], [-3.238, 0.134, 4.492], [-5.958, 1.434, 4.507], [-0.754, 7.058, 4.487], [-5.755, 4.446, 4.512], [-0.971, 1.443, 4.503], [-3.243, 2.755, 4.494], [-0.746, 4.44, 4.496], [-3.482, 5.76, 4.483], [-4.971, -0.009, 5.286], [-7.493, -4.33, 5.293], [-2.491, 4.332, 5.279], [-2.478, 1.462, 5.896], [-5.014, -2.874, 5.907], [0.02, 5.732, 5.9], [-1.728, 5.642, 6.689], [-1.503, 0.01, 6.732], [-4.222, -1.308, 6.714], [-4.022, 4.313, 6.726], [-4.218, 1.329, 6.741], [-1.712, 2.979, 6.783], [-6.71, 3.003, 6.753], [-6.5, -0.016, 6.795], [-6.708, -2.951, 6.849], [-2.482, -1.438, 7.552], [-4.981, 2.884, 7.588], [-0.003, 2.896, 7.778], [-2.482, 4.318, 8.064], [-4.968, -0.01, 8.075], [0.005, 0.017, 8.11], [-3.218, 5.874, 8.877], [-3.262, -0.134, 8.937], [-0.828, 4.195, 8.968], [-0.957, 7.226, 8.957], [-5.716, 1.533, 9.006], [-0.741, 1.479, 9.133], [-3.472, 2.941, 8.988], [-5.783, 4.207, 9.03], [-5.84, -1.342, 9.18], [-0.037, 5.72, 9.592], [-2.572, 1.448, 9.624], [-4.903, 5.738, 9.69], [-5.016, 2.892, 10.742], [-2.432, 7.178, 10.736], [-5.992, -0.34, 11.39], [-0.461, 1.556, 11.48], [-3.181, 0.954, 12.006], [-3.686, 5.071, 11.822], [-0.075, 6.219, 12.027], [-6.21, 4.288, 12.827], [-1.434, 4.369, 13.362], [-1.388, -0.526, 13.689], [-5.266, 1.794, 13.694], [-4.868, -2.034, 13.601], [-0.17, 2.061, 14.173], [-3.856, 4.077, 14.5], [-3.74, -0.053, 14.966], [-0.139, 6.177, 15.157], [-2.341, 2.236, 15.779], [-6.425, -0.462, 15.941], [-2.767, 6.12, 16.0], [-6.257, 4.498, 15.722], [-5.053, -2.302, 17.514], [-1.329, -0.182, 16.582], [-5.031, 2.114, 16.427], [-1.312, 4.233, 17.355], [-3.801, 0.098, 17.835], [-0.143, 1.725, 18.219], [-4.028, 3.972, 18.208], [0.193, 6.613, 18.036], [-6.267, 4.243, 19.747], [-2.434, 6.55, 18.832], [-6.369, -0.152, 18.946], [-2.565, 1.986, 19.259]]}, "structure_relaxed_in_r2scan": {"lattice_angstrom": [[0.0, 8.633, 0.0], [-7.476, -4.317, 0.0], [-1.298, 1.013, 34.658]], "species": ["In", "In", "In", "In", "Pd", "Pd", "Pd", "Pd", "Pd", "Pd", "In", "Pd", "Pd", "In", "In", "In", "Ga", "Ga", "Ga", "O", "O", "O", "O", "O", "O", "O", "O", "O", "Ga", "Ga", "Ga", "Ga", "Ga", "Ga", "O", "O", "O", "O", "O", "O", "O", "O", "O", "Ga", "Ga", "Ga", "Ga", "Ga", "Ga", "O", "O", "O", "O", "O", "O", "O", "O", "O", "Ga", "Ga", "Ga", "Ga", "Ga", "Ga", "O", "O", "O", "O", "O", "O", "O", "O", "O", "Ga", "Ga", "Ga", "Ga", "Ga", "Ga", "O", "O", "O", "O", "O", "O", "O", "O", "O", "Ga", "Ga", "Ga", "Ga", "Ga", "Ga", "O", "O", "O", "O", "O", "O", "O", "O", "O", "Ga", "Ga", "Ga", "Ga", "Ga", "Ga", "O", "O", "O", "O", "O", "O", "O", "O", "O", "Ga", "Ga", "Ga", "Ga", "Ga", "Ga", "O", "O", "O", "O", "O", "O", "O", "O", "O", "Ga", "Ga", "Ga", "Ga", "Ga", "Ga", "O", "O", "O", "O", "O", "O", "O", "O", "O", "Ga", "Ga", "Ga", "In", "In", "In", "In", "Pd", "Pd", "Pd", "Pd", "In", "In", "In", "In", "Pd", "Pd", "Pd", "Pd", "In", "In", "In", "In", "Pd", "Pd", "Pd", "Pd", "In", "In", "In", "In", "Pd", "Pd", "Pd", "Pd"], "cartesian_positions_angstrom": [[-0.27, 3.25, -14.59], [-3.535, 5.533, -14.449], [-3.641, 0.619, -14.191], [-0.301, 7.54, -13.989], [-6.234, 0.941, -13.803], [-6.155, -3.172, -13.602], [-2.766, 2.957, -13.358], [-1.365, 5.307, -12.83], [-2.727, -1.07, -12.063], [-5.246, 2.907, -12.062], [-5.353, -1.03, -11.996], [-0.426, 2.773, -11.943], [-0.206, 8.606, -11.552], [-3.67, 4.949, -11.407], [-2.571, 1.475, -10.896], [-7.338, 1.477, -10.736], [-2.512, -1.402, -9.626], [-5.002, 2.974, -9.626], [-7.413, -1.522, -9.578], [-3.373, 5.637, -9.148], [-3.215, 2.781, -9.024], [-3.298, 0.155, -8.991], [-5.926, 1.436, -8.978], [-0.758, 7.085, -8.982], [-5.688, -1.497, -8.943], [-0.732, 4.419, -8.972], [-0.954, 1.384, -8.911], [-5.818, 4.429, -8.874], [-2.452, 4.302, -8.109], [-4.98, 0.009, -8.078], [-0.011, 8.611, -8.045], [-5.001, -2.881, -7.719], [-2.482, 1.439, -7.629], [-7.47, 1.422, -7.598], [-4.201, -1.346, -6.767], [-4.0, 4.331, -6.767], [-4.211, 1.322, -6.737], [-1.724, 5.629, -6.746], [-1.724, 2.995, -6.734], [-1.537, -0.006, -6.714], [-6.495, 0.016, -6.698], [-6.733, 2.968, -6.697], [-6.702, -3.007, -6.691], [0.013, 2.867, -5.893], [-2.502, -1.45, -5.896], [-4.976, 2.894, -5.909], [-4.986, 0.005, -5.29], [-7.475, -4.315, -5.282], [-2.492, 4.314, -5.311], [-3.254, -0.13, -4.482], [-0.756, 1.567, -4.469], [-3.47, 2.881, -4.488], [-5.733, 4.185, -4.48], [-3.245, 5.878, -4.483], [-5.958, -1.433, -4.472], [-0.757, 4.187, -4.486], [-5.733, 1.569, -4.471], [-0.984, 7.196, -4.472], [-2.492, 1.439, -3.657], [-4.984, -2.878, -3.657], [0.0, 5.755, -3.657], [0.0, 2.878, -3.064], [-2.492, -1.439, -3.064], [-4.984, 2.878, -3.064], [-6.72, 0.128, -2.24], [-1.736, 2.75, -2.24], [-6.498, -2.878, -2.24], [-1.736, 0.128, -2.24], [-4.228, -1.567, -2.24], [-1.513, 5.755, -2.24], [-4.228, 4.445, -2.24], [-6.72, 2.75, -2.24], [-4.005, 1.439, -2.24], [-4.984, 0.0, -1.417], [-7.476, -4.316, -1.417], [-2.492, 4.316, -1.417], [-2.492, 1.439, -0.823], [-4.984, 5.755, -0.823], [-7.476, 1.439, -0.823], [-0.757, 1.311, 0.0], [-5.741, -1.311, 0.0], [-0.979, 4.316, 0.0], [-3.249, 5.627, 0.0], [-0.757, 7.322, 0.0], [-3.471, 0.0, 0.0], [-5.741, 1.311, 0.0], [-3.249, 3.006, 0.0], [-5.963, 4.316, 0.0], [0.0, 2.878, 0.823], [-2.492, -1.439, 0.823], [-4.984, 2.878, 0.823], [-4.984, 0.0, 1.417], [-7.476, -4.316, 1.417], [-2.492, 4.316, 1.417], [-4.228, 1.567, 2.24], [-6.72, -0.128, 2.24], [-4.005, -1.439, 2.24], [-6.72, -2.75, 2.24], [-1.736, -0.128, 2.24], [-6.498, 2.878, 2.24], [-1.736, 5.884, 2.24], [-4.228, 4.188, 2.24], [-1.513, 2.878, 2.24], [-2.492, 1.439, 3.064], [-4.984, -2.878, 3.064], [0.0, 5.755, 3.064], [0.0, 2.878, 3.657], [-2.492, -1.439, 3.657], [-4.984, 2.878, 3.657], [-5.742, -1.569, 4.479], [-3.248, 0.135, 4.471], [-5.96, 1.433, 4.489], [-0.748, 7.064, 4.467], [-5.754, 4.447, 4.492], [-0.974, 1.441, 4.479], [-3.243, 2.758, 4.476], [-0.747, 4.443, 4.476], [-3.48, 5.753, 4.468], [-4.976, -0.008, 5.29], [-7.49, -4.323, 5.298], [-2.486, 4.328, 5.287], [-2.478, 1.46, 5.896], [-5.008, -2.875, 5.905], [0.016, 5.736, 5.904], [-1.735, 5.648, 6.675], [-1.51, 0.005, 6.7], [-4.216, -1.31, 6.697], [-4.025, 4.308, 6.712], [-4.219, 1.333, 6.72], [-1.723, 2.999, 6.746], [-6.707, 3.005, 6.729], [-6.503, -0.021, 6.769], [-6.709, -2.96, 6.801], [-2.481, -1.433, 7.564], [-4.984, 2.884, 7.596], [-0.013, 2.887, 7.78], [-2.492, 4.32, 8.067], [-4.964, -0.008, 8.062], [0.004, 0.026, 8.1], [-3.226, 5.873, 8.88], [-3.262, -0.128, 8.921], [-0.826, 4.221, 8.93], [-0.963, 7.234, 8.928], [-5.72, 1.535, 8.968], [-0.754, 1.5, 9.028], [-3.47, 2.928, 8.978], [-5.782, 4.209, 9.011], [-5.846, -1.349, 9.132], [-0.042, 5.735, 9.599], [-2.532, 1.447, 9.629], [-4.918, 5.743, 9.698], [-5.047, 2.869, 10.739], [-2.396, 7.163, 10.744], [-5.972, -0.338, 11.363], [-0.58, 1.705, 11.695], [-3.23, 0.93, 12.01], [-3.701, 5.046, 11.835], [-0.068, 6.191, 12.036], [-6.238, 4.312, 12.8], [-1.404, 4.351, 13.44], [-1.374, -0.55, 13.7], [-5.307, 1.837, 13.711], [-4.923, -2.097, 13.659], [-0.197, 1.99, 14.388], [-3.862, 4.065, 14.497], [-3.779, -0.076, 14.936], [-0.184, 6.142, 15.165], [-2.44, 2.184, 15.806], [-6.418, -0.442, 15.993], [-2.798, 6.138, 16.0], [-6.252, 4.434, 15.768], [-5.074, -2.309, 17.487], [-1.349, -0.184, 16.617], [-5.073, 2.06, 16.438], [-1.387, 4.192, 17.308], [-3.857, 0.074, 17.849], [-0.156, 1.749, 18.19], [-4.082, 3.961, 18.19], [0.175, 6.552, 17.984], [-6.353, 4.216, 19.72], [-2.419, 6.58, 18.835], [-6.423, -0.18, 19.002], [-2.584, 1.977, 19.202]]}}], "run_times": ["structure search with the learned potential PET-MAD (183 atoms): 714 s on 16 vCPUs (Intel Xeon).", "r²SCAN relaxation in our DFT code (183 atoms): 484 s on 16 vCPUs (Intel Xeon).", "r²SCAN single point in our DFT code (183 atoms): 1,329 s on 16 vCPUs (Intel Xeon)."]}